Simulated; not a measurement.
{"formula": "Cu2CdSnSe3S", "space_group": "Cm", "property": "point defect", "of": {"defect": "Cd vacancy"}, "method": {"name": "HSE06 supercell at one k-point, with the atoms held where r²SCAN left them after a search in PBEsol, and corrected for its size", "program": "VASP 6.6.1, with our DFT code for the band gap and the permittivities, our DFT code for the step to the valence-band top, and pydefect 0.10.1 for the correction", "known_error": "This sort of defect wasn't checked systematically, but donors' levels deeper than 0.1 eV were 0.3 eV from measured ones on average, and anion vacancies' 0.5 eV; those tests had no host whose gap r²SCAN closes. Any check of this hybrid's levels against measurement, here or in the notes, used r²SCAN's step from the supercell's highest filled level to the valence-band top. None was repeated with the hybrid's own step, which is used here. That step is calculated in our DFT code, and is taken to be the same in VASP."}, "notes": ["Charges from +2 to −2 were calculated, in a supercell of 48 atoms whose images lie 10.7 Å apart. There, at one mean-value k-point, away from Γ, VASP relaxed 21 defect structures with PBEsol, and then, with r²SCAN, the best at each charge that the defect held. A relaxation stops, often at its first step in the second functional, once it is predicted to gain under 4 meV more in the first or 8 meV in the second, and that gain is counted. One that runs out of steps may have up to 50 meV left. The size correction (after Kumagai and Oba) uses a static permittivity of 12.8 to 13.3 by axis, from our DFT code's perturbation theory with r²SCAN. That functional gives this crystal a direct gap of only 0.07 eV, so the permittivity is a rough one, from a coarse k-mesh that avoids the points of high symmetry.", "At a charge of 0 or above, the vacancy's holes can bond the anions around it in many ways. So further starting structures brought those anions together, or moved one towards the empty site. The most promising new structures, if any, were also relaxed in r²SCAN, and count where it finds them clearly lower. A still lower one isn't ruled out.", "Only the nearest neighbours are listed, so longer bonds may be left out.", "The values leave out spin–orbit coupling.", "The remaining notes are on the crystal's structure and ground state.", "r²SCAN puts Cu's and Ag's filled d levels too high, so such a compound's gap is typically 0.6 to 1.1 eV too narrow, and can close."], "values": {"host_band_gap_eV": 0.74, "stable_charges": [0, -2], "further_charges_may_be_stable": true, "transition_levels": [{"charges": "0/-2", "above_valence_band_eV": 0.17, "below_conduction_band_eV": 0.56}]}, "structure": {"cell": {"a": 8.172, "b": 8.185, "c": 6.962, "beta": 125.59}, "sites": [["Cu", "4b", 0, 0.2357, 0], ["Cd", "2a", 0.4854, 0, 0.4789], ["Sn", "2a", 0.9977, 0, 0.4849], ["Se", "2a", 0.6104, 0, 0.2018], ["Se", "4b", 0.1355, 0.2452, 0.7686], ["S", "2a", 0.0995, 0, 0.2129]], "relaxed_in": "r²SCAN", "starting_structure": "a calculated one from the Open Quantum Materials Database"}, "ground_state": {"method": "r²SCAN", "program": "our DFT code", "energy_above_hull_meV_per_atom": 13, "magnetic_order": "none"}, "notes_on_the_results": {"notes": ["VASP then ran HSE06 on two of the defect's structures and on the perfect cell, with the atoms held. Those are the states that were stable in r²SCAN or might become so, and the hybrid hasn't tested any other charge. The valence-band top is the perfect cell's highest level, moved by HSE06's own step from its k-point to the true top, and the gap of 0.7 eV is HSE06's by our DFT code. The step from the perfect cell's highest filled level to the valence-band top is 0.17 eV, by two HSE06 runs in our DFT code on r²SCAN's structures: the perfect supercell at its one k-point, and the crystal's own cell on a k-mesh. Having only one k-point shifts that level, usually downwards through the exact exchange, and counting the step from it cancels that error.", "As the Fermi level rises through the gap, the defect's charge goes from 0 to −2. (0/−2) lies 0.17 eV above the valence-band top and 0.56 eV below the conduction-band bottom. It takes more than one electron at once, but there the charge −1 lies 0.02 eV higher by a hydrogen-like estimate, so near that a negative U isn't shown. No positive state was found to be stable in the gap.", "Counting from the valence-band top, the study from r²SCAN's energies, in the same gap, has (0/−2) at 0.24 eV.", "At a charge of −2, its nearest S (at first 2.56 Å away) moves about 0.15 Å inwards, and its 3 nearest Se (at first 2.66 Å away) move about 0.2 Å inwards. At a charge of 0, one Se atom nearby moves 1.0 Å towards the site, and then has 1 Cu at 2.39 Å, 1 Se at 2.49 Å and 1 Sn at 2.68 Å, while one other Se atom moves 0.9 Å towards the site."]}, "run_times": {"this_property": ["Our DFT code, r²SCAN single point (8 atoms, 60 k-points): 20 s on 4 vCPUs (AMD EPYC).", "Our DFT code, HSE06 single point with band energies, 2 runs (8 atoms, 75 k-points): 94 s (bands at 2 k-points) and 2.4 min (bands at 5 k-points) on 16 vCPUs (AMD EPYC).", "Our DFT code, HSE06 single point (8 atoms, 75 k-points): 60 s on 16 vCPUs (AMD EPYC).", "Our DFT code, r²SCAN single point with band energies (8 atoms, 100 k-points, bands at 4 k-points): 28 s on 4 vCPUs (AMD EPYC).", "Our DFT code, r²SCAN DFPT permittivity and Born charges with their ground state (8 atoms, 45 k-points): 2.4 min on 16 vCPUs (AMD EPYC).", "Our DFT code, r²SCAN DFPT Γ-point phonons with their ground state (8 atoms, 45 k-points): 12 min on 16 vCPUs (AMD EPYC).", "pydefect, finite-size charge corrections, 14 runs: 2 to 4 s each on 4 vCPUs, summing to 31 s.", "Our DFT code, HSE06 single point of the perfect supercell for the step to the valence-band top (48 atoms, 1 k-point): 11 s on 16 vCPUs (Intel Xeon).", "Our DFT code, HSE06 single point with band edges for the step to the valence-band top (8 atoms, 125 k-points): 13 s on 16 vCPUs (Intel Xeon).", "Its runs, timed or not, include those on the perfect crystal, and the semilocal search for the defect's structures."]}}